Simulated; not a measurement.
{"series": "Al(CH3CH(CH2)CH3)2(N(CH3)2)* (CH3CH(CH2)CH3 is isobutyl, C4H9), on the clean faces of conductors", "what_changes": "the face", "about": "These values are gathered from the members' own records, and the series may have further members that aren't given here. A pair of members is compared in the methods that have both. The methods disagree on it if two put it in opposite orders, each by more than any stated margin, and it's otherwise too close to tell if one is within that margin. Signs are counted likewise. A percentage is null where the mean size is within the margin. Agreement between methods doesn't show that they're right.", "quantities": [{"quantity": "the energy of Al(CH3CH(CH2)CH3)2(N(CH3)2)(g) → Al(CH3CH(CH2)CH3)2(N(CH3)2)*, in eV", "methods_and_checks": ["Plane-wave PAW DFT. rev-vdW-DF2 made the structures and vibrations, from starts that learned potentials proposed, and r²SCAN+rVV10, optB88-vdW and RPBE are single points on those structures. optB88-vdW is close kin to rev-vdW-DF2, so their agreement shows little, and RPBE has no dispersion, so it binds large fragments too weakly. A star marks what is adsorbed. Each fragment is alone in its cell on a clean face, where a film that grows is crowded and rough. Energies are electronic, with no zero-point energy unless they say so. Against 9 binding energies of H, O and small molecules on Ru, Rh and Ir, derived from measurements, the mean absolute error was 0.33 eV (29% of the mean size) in rev-vdW-DF2, 0.49 (43%) in r²SCAN+rVV10, 0.33 (29%) in optB88-vdW and 0.29 (25%) in RPBE. In rev-vdW-DF2, all of them were too strong. RPBE's error is mostly that of NH₃ and two alkanes, which it binds too weakly or not at all. In rev-vdW-DF2, 7 differences between them of over 0.2 eV (0.61 on average) were 25% off, and 100% had the right sign. So rev-vdW-DF2 missed our pass mark (0.2 eV and 25%, with differences under 50% off and 85% right in sign). Trends between faces are barely tested. No measured case had a halogen, a precursor or a large ligand, or was on Mo or a compound. In all 26 whole reactions that were checked against tabulated enthalpies (of metal halides, carbonyls and RuO₄), all four methods put the way from the gaseous precursor to the film too far uphill, by a mean 1.6 to 1.9 eV a molecule (47% to 57% of the mean size). Their spread doesn't show this error, and how it's shared among the steps is unknown."], "members": [{"member": "Al₃Sc(111)", "rev-vdW-DF2": -2.01, "r²SCAN+rVV10": -2.06, "optB88-vdW": -2.12, "RPBE": -0.05}, {"member": "Al₃Ta(110)", "rev-vdW-DF2": -2.1, "r²SCAN+rVV10": -2.28, "optB88-vdW": -2.13, "RPBE": -0.19}, {"member": "Al₃Ti(110)", "rev-vdW-DF2": -1.87, "r²SCAN+rVV10": -1.96, "optB88-vdW": -1.96, "RPBE": -0.22}, {"member": "D0₂₃-ZrAl₃(110)", "note": "In DFT 1 of its 4 starts didn't stay whole, and the lowest of those became Al(CH3CH(CH2)CH3)(N(CH3)2)* + CH3CH(CH2)CH3*, so this minimum may be a high and short-lived one, whose energy is no guide to how strongly the face binds it.", "rev-vdW-DF2": -2.04, "r²SCAN+rVV10": -2.14, "optB88-vdW": -2.13, "RPBE": -0.38}, {"member": "γ-TiAl(110)", "rev-vdW-DF2": -1.87, "r²SCAN+rVV10": -1.99, "optB88-vdW": -1.96, "RPBE": -0.24}], "agreement": {"margin": 0.05, "all methods but RPBE": {"on_each_member's_sign": {"agree": 5, "disagree": 0}, "on_each_pair's_order": {"agree": 6, "disagree": 0, "too_close_to_tell": 4}}, "all methods": {"on_each_member's_sign": {"agree": 4, "disagree": 0, "too_close_to_tell": 1}, "on_each_pair's_order": {"agree": 2, "disagree": 3, "too_close_to_tell": 5}}, "r²SCAN+rVV10 against rev-vdW-DF2": {"on_each_member's_sign": {"agree": 5, "disagree": 0}, "on_each_pair's_order": {"agree": 8, "disagree": 0, "too_close_to_tell": 2}, "mean_difference": -0.108, "mean_absolute_difference_as_percent_of_the_mean_size": 5.5, "mean_absolute_difference_in_changes_between_members_as_percent_of_their_mean_size": 46.0}, "optB88-vdW against rev-vdW-DF2": {"on_each_member's_sign": {"agree": 5, "disagree": 0}, "on_each_pair's_order": {"agree": 6, "disagree": 0, "too_close_to_tell": 4}, "mean_difference": -0.082, "mean_absolute_difference_as_percent_of_the_mean_size": 4.1, "mean_absolute_difference_in_changes_between_members_as_percent_of_their_mean_size": 25.4}, "RPBE against rev-vdW-DF2": {"on_each_member's_sign": {"agree": 4, "disagree": 0, "too_close_to_tell": 1}, "on_each_pair's_order": {"agree": 3, "disagree": 3, "too_close_to_tell": 4}, "mean_difference": 1.76, "mean_absolute_difference_as_percent_of_the_mean_size": 89.1, "mean_absolute_difference_in_changes_between_members_as_percent_of_their_mean_size": 146.0}}}]}